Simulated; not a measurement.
{"film": "amorphous Ga–Zn oxide (Ga:Zn = 1:1)", "defect": "one H in an oxygen vacancy", "method": "Plane-wave PAW DFT in VASP 6.6.1, with the potentials In_d, Ga_d_GW, Zn, O and H, at 450 eV, in a periodic amorphous cell of about 72 metal atoms, made self-consistent at the one k-point (¼, ¼, ¼). Each run begins with a rough one in PBEsol, which in a charged cell gives a BRMIX warning, as it starts from neutral atoms. Every run is a single point at a structure that r²SCAN relaxed in our DFT code, in a cell that a learned potential had quenched. A defect's structure is a minimum from a search about one site. It needn't be the lowest there, nor its charge the stable one. The cell has one defect for about 100 O, and a uniform background cancels any charge. Its O are matched to the perfect film's by the least movement, which also names any vacant site, and a distance from the defect is from the nearest of that site and its H. r²SCAN and LAK are meta-GGAs, and HSE06 is a screened hybrid. A shift is a core electron's binding energy, as XPS sees it, less its element's mean in the perfect cell. An initial-state shift has no hole, and is that of the depth of r²SCAN's 1s level, for the metals too. A shift with the hole comes from the cost in total energy of taking an electron from one atom's O 1s, In 3d, Ga 2p or Zn 2p shell and out of the cell, while the valence electrons relax, without spin, and the atoms and the other core electrons are held. That cost less the 1s level's depth is set against its mean over eight O, or two atoms of that metal, drawn at random from the perfect cell, and the difference is added to the initial-state shift. A defect's cell is aligned with the perfect one on the levels of the half of the atoms that lie furthest from the defect. The atoms described are any hydroxyl's O, the nearest metal to any H on metal and, where electrons are trapped, the nearby metal or pair of metals whose spheres gain most s electrons in r²SCAN. Beside an H, those must also match the metals that hold the electrons in our DFT code. If that leaves no O or no metal, the most changed one is added, which is that within 4 Å whose 1s level the defect moves most, up or down. In, Ga and Zn count as bonded to O within 2.65, 2.35 and 2.5 Å, and to H within 2.45, 2.2 and 2.25, and H to O within 1.3.", "film's_making": "The film is modelled by 8 cubic, periodic and stoichiometric cells of 162 atoms, with no surface and no hydrogen of their own. A learned potential cooled each from a melt, at 10 K/ps from 1,900 to 700 K, at no pressure. r²SCAN relaxed the cells to zero pressure, though a cube keeps a shear stress of about 1 GPa, and aged them: it put a vacancy (neutral, and +2) or a proton at each O, or a hydride beside each metal atom, relaxed, undid that and relaxed again, and kept any form that was over 0.04 eV lower with no O–O or metal–metal bond. A wider search can still find lower ones. A sputtered or ALD film isn't made so, and its structure may differ.", "known_errors": "An initial-state shift can have the wrong sign beside a defect: in our first 450 or so defects, r²SCAN's hole added 0.4 to 1.0 eV at a hydroxyl, and took 0.3 to 1.0 eV from a metal with trapped electrons, 0.2 ± 0.1 from a hydride's metal and 0.1 ± 0.2 from an O beside a vacancy. Beside a charged defect that was alone, with no free carriers, the shifts would be roughly 0.2 eV higher for each positive charge and lower for each negative one, which can be 100% of them, and that isn't added. The few drawn atoms leave the zero of the shifts with a hole unsure by about 0.04 eV, or 8% of a shift of 0.5 eV. In five defects' cells, a cutoff of 600 eV or four k-points moved r²SCAN's shifts by at most 0.01 eV, or 2% of their mean size. Between gases, such shifts were within about 5% of those of PySCF with all electrons, though each metal had only two or three gases. No larger cell was tried, and no second code has repeated a film.", "lab_check": "Against hydroxyls' measured O 1s shifts in eight crystalline hydroxides and oxyhydroxides, r²SCAN's were 14% (0.16 eV) off on average, mostly too small, which passes our bar of 25%. LAK's and HSE06's were 12% off. In amorphous InGaZnO₄, ZnGa₂O₄ and ZnAl₂O₄, seven separations of O 1s from a metal's line, less the same in that metal's own oxide, were 92% (0.23 eV) off in r²SCAN, which misses that bar, though the sources themselves scatter by 0.1 to 0.3 eV. The shifts of metal–metal bonds in GaSe and InSe had the right sign and were 33% too small, but are too few for a test. No shift at a vacancy or a hydride was checked.", "series": "XPS shifts: single H atoms in oxygen vacancies in amorphous Ga–Zn oxide (Ga:Zn = 1:1)", "cell": {"name": "cell 2, site 98", "atoms_with_no_defect": "Ga36 Zn36 O90", "side_Å": 12.53, "film's_density_g/cm³": 5.17}, "charge": "−1", "hydrogen_is": "H on metal", "metals_about_the_vacant_site_in_the_perfect_film": "Ga2Zn2", "atoms_within_4_Å_of_the_defect_or_described_below,_by_their_numbers_in_this_cell,_xyz_in_Å": "the vacant site: 3.22 -2.08 -1.05; H 161: 0.00 0.00 0.00; Ga 35: 3.13 -1.46 0.14; Zn 51: -0.31 -0.07 1.61; Zn 60: 1.30 0.66 -0.80; O 112: 1.49 -1.85 -0.68; Zn 42: 4.57 -3.21 -0.59; Zn 47: 1.85 -1.89 -2.64; O 118: -2.13 0.56 1.33; O 83: -2.03 0.81 -1.52; O 146: 0.49 2.43 -1.06; O 85: -1.84 -2.07 -0.06; O 84: 2.98 0.44 0.14; O 141: 2.49 0.13 -2.62; Ga 13: -2.80 -0.34 -0.18; Zn 44: -0.93 -0.29 -2.76; Ga 6: -0.17 -2.80 -0.90; O 125: 3.37 -5.03 -0.96; O 136: 2.22 -3.64 -3.41; O 92: 0.96 0.73 2.80; Ga 5: -1.30 2.52 -1.22; O 96: 5.74 -0.26 -1.30; O 89: 2.64 -1.95 2.02; O 99: 5.98 -3.29 -1.95; O 73: -0.59 -1.84 2.55; Zn 61: 4.43 0.60 -2.40; O 75: -0.16 -1.95 -2.63; O 153: 5.18 -3.88 1.20; Ga 33: 3.01 -5.28 -2.77; Zn 63: 0.92 -3.01 2.02; Zn 37: -5.72 -1.59 -2.16; Ga 15: 4.29 -2.89 2.49; O 157: 0.38 -4.07 0.52; Zn 62: 1.80 -5.42 0.11; Zn 57: -2.40 -2.59 1.85", "about_this_form": ["A wider search in r²SCAN has since found a lower form at this site and charge.", "Its H is bonded as at charge +1, and metals nearby trap the two further electrons. Except in Ga-rich films with no In, such forms nearly always lie over their site's form at +1 in HSE06, even with the Fermi level at the conduction edge."], "atoms": [{"line": "O 1s of atom 112", "is": "the most changed O within 4 Å", "neighbours_(and_how_many_O_each_metal_has)": "Ga at 1.88 Å (3 O), Ga at 1.92 Å (5 O), Zn at 1.99 Å (4 O)", "from_the_defect_Å": 1.79, "in_the_perfect_film": "Ga at 1.90 Å (4 O), Zn at 2.01 Å (4 O), Zn at 2.07 Å (4 O), Ga at 2.11 Å (5 O)", "moved_from_there_Å": 1.47, "initial-state_shift_in_r²SCAN_eV": -0.97, "of_which_the_change_from_the_perfect_film_eV": -0.85, "shift_with_the_hole_eV": {"r²SCAN": -1.19, "LAK": -1.23, "HSE06": -1.22}}, {"line": "Zn 2p of atom 51", "is": "the nearest metal to an H on metal", "neighbours": "O at 1.91, 1.94 and 2.03 Å; H at 1.64 Å; nearest metal Zn at 2.99 Å", "from_the_defect_Å": 1.64, "in_the_perfect_film": "O at 1.92, 1.93, 2.01 and 2.02 Å; nearest metal Zn at 3.04 Å", "moved_from_there_Å": 0.11, "initial-state_shift_in_r²SCAN_eV": -0.1, "of_which_the_change_from_the_perfect_film_eV": 0.45, "shift_with_the_hole_eV": {"r²SCAN": -0.48, "LAK": -0.55, "HSE06": -0.49}}, {"line": "Ga 2p of atom 35", "is": "a metal with a share of the trapped electrons", "neighbours": "O at 1.88, 1.91 and 2.00 Å; nearest metal Zn at 2.38 Å", "from_the_defect_Å": 1.34, "in_the_perfect_film": "O at 1.80, 1.85, 1.86 and 1.90 Å; nearest metal Zn at 2.66 Å", "moved_from_there_Å": 0.69, "s_electrons_gained_in_r²SCAN": 0.14, "initial-state_shift_in_r²SCAN_eV": -0.5, "of_which_the_change_from_the_perfect_film_eV": -0.3, "shift_with_the_hole_eV": {"r²SCAN": -0.95, "LAK": -1.0, "HSE06": -1.04}}, {"line": "Zn 2p of atom 42", "is": "a metal with a share of the trapped electrons", "neighbours": "O at 1.96, 2.01 and 2.21 Å; nearest metal Ga at 2.38 Å", "from_the_defect_Å": 1.82, "in_the_perfect_film": "O at 1.89, 1.94, 1.95 and 2.11 Å; nearest metal Zn at 3.08 Å", "moved_from_there_Å": 0.29, "s_electrons_gained_in_r²SCAN": 0.09, "initial-state_shift_in_r²SCAN_eV": 0.19, "of_which_the_change_from_the_perfect_film_eV": 0.72, "shift_with_the_hole_eV": {"r²SCAN": -0.48, "LAK": -0.55, "HSE06": -0.55}}], "other_atoms_within_4_Å": {"columns": "the atom (and its neighbours), its distance from the defect in Å, its initial-state shift in r²SCAN, and the change in that from the perfect film, in eV", "rows": ["Zn 60 (3 O and 1 H, was 4 O) 1.66 0.25 -0.04", "Zn 47 (4 O) 2.11 -0.06 0.09", "O 118 (Ga2Zn) 2.57 -0.36 -0.08", "O 83 (Ga2Zn2) 2.66 0.46 -0.14", "O 146 (GaZn2) 2.69 -0.67 -0.38", "O 85 (Ga2Zn2) 2.77 0.29 0.15", "O 84 (Ga2Zn) 2.79 -0.29 -0.08", "O 141 (GaZn3) 2.81 0.34 0.06", "Ga 13 (5 O) 2.83 0.30 0.16", "Zn 44 (4 O) 2.92 0.17 -0.23", "Ga 6 (5 O) 2.95 -0.38 -0.04", "O 125 (GaZn3) 2.96 0.32 -0.04", "O 136 (GaZn3) 3.00 -0.36 -0.16", "O 92 (GaZn2) 3.05 -0.49 -0.01", "Ga 5 (4 O) 3.09 -0.22 -0.31", "O 96 (GaZn2) 3.11 -0.47 0.07", "O 89 (Ga2Zn2) 3.12 0.29 -0.30", "O 99 (GaZn2) 3.14 -0.30 0.02", "O 73 (Zn4) 3.20 -0.26 0.06", "Zn 61 (4 O) 3.23 0.15 0.17", "O 75 (GaZn2) 3.27 -0.94 -0.52", "O 153 (GaZn2) 3.48 -0.68 -0.17", "Ga 33 (4 O) 3.64 -0.18 -0.10", "Zn 63 (4 O) 3.74 -0.06 -0.03", "Zn 37 (4 O) 3.78 -0.42 0.04", "Ga 15 (5 O) 3.79 -0.49 -0.10", "O 157 (GaZn3, was GaZn2) 3.81 -0.31 0.07", "Zn 62 (4 O) 3.82 -0.05 0.07", "Zn 57 (5 O) 3.99 0.20 0.06"]}, "initial-state_shifts_in_r²SCAN_of_the_cell's_89_O": {"mean_change_from_the_perfect_film_of_the_17_within_4_Å_eV": -0.13, "greatest_eV": {"here": 0.9, "at_the_same_sites_in_the_perfect_film": 0.87}, "number_over_+0.8_eV": {"here": 1, "at_the_same_sites_in_the_perfect_film": 2}}, "rough_addition_to_the_shifts_beside_the_defect_if_it_were_alone,_with_no_background_or_free_carriers,_as_a_point_charge_in_the_film's_calculated_static_permittivity_eV": -0.25, "mean_seconds_for_one_hole_on_16_vCPUs,_with_the_last_two_starting_from_r²SCAN's_orbitals": {"the start in PBEsol": 232, "r²SCAN": 280, "LAK": 330, "HSE06": 2605}, "run_times": ["r²SCAN ground state, with core levels and field gradients, in VASP, 2 runs (162 atoms): 400 to 612 s each on 16 vCPUs (AMD EPYC, Intel Xeon).", "single points with a core hole in r²SCAN, then LAK, then HSE06, in VASP, 4 runs (162 atoms): 3,093 to 3,860 s each on 16 vCPUs (AMD EPYC, Intel Xeon).", "LAK ground state, with core levels and field gradients, in VASP (162 atoms): 850 s on 16 vCPUs (AMD EPYC).", "HSE06 ground state, with core levels and field gradients, in VASP (162 atoms): 2,865 s on 16 vCPUs (Intel Xeon)."]}